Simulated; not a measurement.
{"fragment": "CF", "formula": "CF", "covered_by": "CN*, 4 in the cell, or 3.9 a nm²", "face": "Ru(0001)", "about": "Part of a network of reactions for the thermal atomic layer deposition of Ru on itself. The slab was cut from the crystal at rev-vdW-DF2's lattice (a = 2.711, c = 4.276 Å), and is 6.4 Å thick, with its lowest 50% of atoms held. In rev-vdW-DF2's tests of this slab with Cl, CO and an adatom, a finer k-mesh than the energies' moved an energy of adsorption by up to 0.01 eV (0.5%), a wider cell (where the site was the same) by 0.01 eV (0.6%), and more held layers by 0.07 eV (3.3%), where the percentages are of those energies' mean size.", "method": "Plane-wave PAW DFT in our DFT code. rev-vdW-DF2 made the structures and vibrations, from starts that learned potentials proposed, and r²SCAN+rVV10, optB88-vdW and RPBE are single points on those structures. optB88-vdW is close kin to rev-vdW-DF2, so their agreement shows little. RPBE has no dispersion, so it binds large fragments too weakly, to the slab and to each other. A star marks what is adsorbed. Energies are electronic, with no zero-point energy unless they say so. PET-MAD ran with D3 dispersion. The slab is Ru64, with its lowest 32 atoms held, in a cell of 1.02 nm² by 22.5 Å, with a dipole correction. Its k-mesh is 2×2 shifted for structures and 3×3 shifted for energies, which are extrapolated from a Gaussian smearing of 0.2 eV. Each energy had a search for lower electronic states. rev-vdW-DF2's also tested for a magnet, and the other methods have spin only where it found one. In a bond or a structure the slab's atoms are marked (s) and the layer's (l), and z is from the slab's highest atom under the layer alone. Atoms count as bonded within 1.22 times the sum of their covalent radii plus 0.1 Å, and hollows of different stacking aren't told apart. Wavenumbers are with the slab held still, so by the reduced mass the stretch of a bond to one of its atoms is too low, by up to about half where that atom is much the lighter. The layer is held still too, so the stretch of a heavy atom's bond to one of its light atoms can be several times too low. The layer's copies are spectators, and whatever the equation names is added to them. Every structure has that same count, which stay whole on the slab but are arranged anew, and its energy is taken against the layer alone, as its own search arranged it, which needn't be the lowest way. What is added can squeeze the spectators into the rest of a small cell, which can cost more than on a wide face at this coverage. Only a metal atom that is added, bare or in a complex, may bond to spectators, and not if one of its ligands is their like. Any other bond to one counts as another species, and so as another step. Whether such a layer would form, or last at a process's temperature, isn't tested here.", "the_layer_alone_in_rev-vdW-DF2": {"copies_by_their_bonds": {"C to 3 Ru; N to 2 Ru": 4}}, "known_errors": ["Against 9 binding energies of H, O and small molecules on Ru, Rh and Ir, derived from measurements, the mean absolute error was 0.33 eV (29% of the mean size) in rev-vdW-DF2, 0.49 (43%) in r²SCAN+rVV10, 0.33 (29%) in optB88-vdW and 0.29 (25%) in RPBE. In rev-vdW-DF2, all of them were too strong. RPBE's error is mostly that of NH₃ and two alkanes, which it binds too weakly or not at all. In rev-vdW-DF2, 7 differences between them of over 0.2 eV (0.61 on average) were 25% off, and 100% had the right sign. So rev-vdW-DF2 missed our pass mark (0.2 eV and 25%, with differences under 50% off and 85% right in sign). Trends between faces are barely tested. No measured case had a halogen, a precursor or a large ligand, or was on Mo or a compound.", "That check is of clean faces. Among spectators only two values were checked, water's binding among O on Ru and CO's barrier to burning among O on Rh (with 0.44 of a layer, against the measured 0.5), and the mean absolute error was 0.18 eV (20% of the mean size) in rev-vdW-DF2, 0.33 (37%) in r²SCAN+rVV10, 0.18 (21%) in optB88-vdW and 0.27 (30%) in RPBE. These are too few for a pass.", "A lower arrangement may exist. A fragment that is no step's reactant has seldom had such a start.", "Of 161 random states and tops on covered faces, a search twice as long from another seed found one lower by over 0.1 eV for 29 (18%), by 1.12 eV at most, and only a higher one for 25. It found one for 1 of the 2 that had none.", "In 14 random cases with no spin in the narrower cells, VASP's r²SCAN+rVV10 gave the saddles' heights over their two ends within 0.008 eV of this program's on average (1.0% of their mean size), and 0.04 eV at worst."], "search": "The learned potential PET-MAD relaxed 72 starts, and then 32 changes to the lowest. Some were set aside, as it bonded to a spectator (9 starts). Another learned potential relaxed the lowest again. DFT relaxed 4 of the proposed structures.", "reaction": "CH4(g) + HF(g) → CF* + 2.5 H2(g)", "its_energy_eV": {"covered": {"rev-vdW-DF2": 1.32, "r²SCAN+rVV10": 1.44, "optB88-vdW": 1.34, "RPBE": 1.86, "range": "0.54 eV, 36% of their mean size (0.12 eV without RPBE)", "signs": "agree"}, "clean": {"rev-vdW-DF2": 1.04, "r²SCAN+rVV10": 1.12, "optB88-vdW": 1.06, "RPBE": 1.57}}, "rise_from_the_clean_face_eV": {"rev-vdW-DF2": 0.28, "r²SCAN+rVV10": 0.32, "optB88-vdW": 0.28, "RPBE": 0.28, "range": "0.04 eV, 14% of their mean size (0.04 eV without RPBE)", "signs": "agree"}, "in_rev-vdW-DF2": {"bonded": "C to 3 Ru", "bonded_on_the_clean_face": "C to 3 Ru", "bonds_to_the_slab_Å": {"C1–Ru(s)": [2.01, 2.02, 2.02]}, "own_bonds_Å": {"C1–F2": 1.32}, "bader_charge_e": -0.4, "bader_charges_e": {"C1": 0.22, "F2": -0.62}, "work_function_eV": {"the_layer_alone": 6.03, "with_it": 6.06}, "wavenumbers_cm-1": "150 160 387 438 461 1183", "to_the_nearest_spectators_Å": ["C1–C(l) 3.09", "C1–C(l) 3.09", "C1–C(l) 4.03"], "structure_Å": "C1 0.00 0.00 1.41; F2 -0.06 0.03 2.73; Ru(s) -1.24 0.72 0.00; Ru(s) 0.07 -1.58 0.15; Ru(s) 1.40 0.73 0.15; C(l) 2.71 1.47 1.43; C(l) 0.08 -3.09 1.43; C(l) -1.49 3.75 1.43"}, "run_times": ["a search for a fragment's layers with the learned potential PET-MAD (92 atoms): 2,597 s on 16 vCPUs (AMD EPYC).", "anneals by molecular dynamics, and relaxations with a learned potential, and not DFT (72 atoms): 76 s on one shared H100.", "relaxations with a learned potential, and not DFT, 2 runs (72 to 74 atoms): 1 to 2 s each on one shared H100.", "rev-vdW-DF2 relaxation of a slab in our DFT code, 8 runs (72 to 74 atoms): 41 to 108 s each on 16 vCPUs (AMD EPYC, Intel Xeon).", "rev-vdW-DF2 single point on a slab in our DFT code, with a search for lower electronic states, 3 runs (72 to 74 atoms): 35 to 543 s each on 16 vCPUs (AMD EPYC, Intel Xeon).", "a search for a fragment's poses with the learned potential PET-MAD (66 atoms): 80 s on 16 vCPUs (AMD EPYC).", "a search for a fragment's poses among spectators with the learned potential PET-MAD (74 atoms): 345 s on 16 vCPUs (Intel Xeon).", "r²SCAN+rVV10 single point on a slab in our DFT code, with a search for lower electronic states, 2 runs (72 to 74 atoms): 113 to 205 s each on 16 vCPUs (AMD EPYC, Intel Xeon).", "optB88-vdW single point on a slab in our DFT code, with a search for lower electronic states, 2 runs (72 to 74 atoms): 60 to 153 s each on 16 vCPUs (AMD EPYC, Intel Xeon).", "RPBE single point on a slab in our DFT code, with a search for lower electronic states, 2 runs (72 to 74 atoms): 32 to 39 s each on 16 vCPUs (AMD EPYC, Intel Xeon).", "rev-vdW-DF2 force constants of an adsorbate by finite differences in our DFT code (74 atoms): 493 s on 16 vCPUs (Intel Xeon)."]}